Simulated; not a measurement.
{"formula": "Ca6CuIn5", "space_group": "Cmmm", "property": "orbital make-up of the electronic states", "method": {"name": "r²SCAN, with Löwdin's projections of the states", "program": "our DFT code", "known_error": "In our tests on 61 crystals, our DFT code and VASP agreed within 0.05 eV on a centre and 1 point on a share nine times in ten, but another choice of orbitals often changes a share by 10 to 60% of itself, and typically moves a centre by 0.1 eV, or by 0.3 for an early metal's d and 0.7 for a metal's p."}, "notes": ["Our DFT code projects the states on free atoms' orbitals, made orthogonal by Löwdin's method, and our own script averages over energy, so counts and shares are approximate.", "A shell's centre is the mean energy of the middle 80% of its filled states, over all its element's atoms, and its marks are the means around their 10% and 90% points. Its count includes its share of the bonds, so a formally empty shell has one too.", "Energies are from the Fermi level, and states are counted down to −12 eV, or −17 for In 5s and In 5p. A shell may have gaps between its marks, so its centre is a mean and needn't be a level. Weight in a distant band can pull a mark far out, and the centre too.", "Densities of states are of both spins, and are converged to about 5%, except beside narrow peaks and in dips. Those at the Fermi level are averaged over about 0.1 eV, so beside a steep edge they take in its tail.", "The rest of the states lies in shells that aren't named, such as most elements' outer s, or in no orbital, as between the atoms. Most metals' empty p shells aren't projected on, so their neighbours' counts and shares take in part of that weight.", "The empty d shell of Ca is projected on for the shares, and not for the counts.", "The d shell of Ca is wide enough to take in part of the neighbours' states, so its weight at the Fermi level can be too high.", "These states are calculated without spin–orbit coupling, which would split In 5p."], "structure": {"cell": {"a": 5.343, "b": 16.055, "c": 7.65}, "sites": [["Ca", "4k", 0, 0, 0.2388], ["Ca", "8n", 0, 0.3401, 0.2456], ["Cu", "2b", 0.5, 0, 0], ["In", "2c", 0.5, 0, 0.5], ["In", "4i", 0, 0.1724, 0], ["In", "4j", 0, 0.1702, 0.5]], "relaxed_in": "r²SCAN", "starting_structure": "a calculated one from the Alexandria database"}, "values": {"filled_shells": {"Cu 3d": {"electrons_per_atom": 9.9, "centre_eV": -2.46, "lower_mark_eV": -2.6, "upper_mark_eV": -2.2}, "In 5s": {"electrons_per_atom": 1.6, "centre_eV": -5.28, "lower_mark_eV": -6.7, "upper_mark_eV": -2.4}, "In 5p": {"electrons_per_atom": 2.8, "centre_eV": -1.55, "lower_mark_eV": -4.2, "upper_mark_eV": -0.4}}, "states_at_the_fermi_level_per_eV_per_atom": 0.53, "mean_states_per_eV_per_atom_in_ranges_from_the_fermi_level": {"−1.5 to 0 eV": 0.6, "−0.3 to 0 eV": 0.51, "0 to 0.3 eV": 0.46, "0 to 1.5 eV": 0.45}, "shares_at_the_fermi_level_percent": {"In 5p": 47, "Ca 3d": 38, "In 5s": 4, "Cu 3d": 1, "the rest": 10}, "states_at_the_fermi_level_per_eV_per_atom_of_its_element": {"Ca 3d": 0.4, "Cu 3d": 0.076, "In 5s": 0.05, "In 5p": 0.59}}, "ground_state": {"method": "r²SCAN", "program": "our DFT code", "energy_above_hull_meV_per_atom": 47, "magnetic_order": "none"}, "notes_on_the_results": {"notes": ["Within 1.5 eV of the Fermi level the density of states, per eV and atom and averaged over about 0.1 eV, is highest (0.87) at −1.10 eV. It stays above half of that from −1.78 to −0.53 eV, which reaches beyond those 1.5 eV. Within 1.5 eV of the Fermi level it is lowest (0.37) at +0.80 eV."]}, "run_times": {"this_property": ["Our DFT code, r²SCAN single point with density of states, 2 runs (12 atoms, 245 k-points, 1,521-point k-mesh for the density of states): 45 to 49 s each on 16 vCPUs (AMD EPYC).", "Of these, the runs added for the analysis of the shells (methods run: r²SCAN) used 12 vCPU-minutes.", "Of these, the runs added for the analysis of the Fermi level (methods run: r²SCAN) used 13 vCPU-minutes.", "A calculation may also rest on runs that weren't added for it."]}}